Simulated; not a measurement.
{"formula": "CrF2", "space_group": "P2_1/c", "property": "relaxed structure and ground state", "method": {"name": "r²SCAN+rVV10", "program": "dft", "in_general": "The crystal is relaxed with density functional theory in a plane-wave PAW code, using r²SCAN+rVV10, with spin. That is r²SCAN, a meta-GGA functional, with the nonlocal rVV10 term for dispersion forces. DFT starts from a learned potential's guess (PET-MAD or PET-OMat) where that lies near the starting structure, and from the starting structure too where the guess goes far. A few collinear magnetic orders are tried wherever a moment survives, and the relaxation keeps the starting symmetry unless such an order lowers it. All this is at 0 K, for perfectly ordered crystals, without zero-point energy, spin–orbit coupling or a Hubbard U."}, "values": {"volume_Å3_per_atom": 12.78, "density_g_per_cm3": 3.9, "formation_energy_eV_per_atom": -2.711, "cohesive_energy_eV_per_atom": 4.55, "band_gap_eV": 1.39, "least_direct_gap_eV": 1.49, "magnetic_order": "ferromagnetic", "net_spin_moment_μB_per_formula_unit": 4.0, "largest_atomic_spin_moment_μB": 3.09}, "structure": {"cell": {"a": 3.563, "b": 4.626, "c": 5.489, "beta": 122.02}, "sites": [["Cr", "2a", 0, 0, 0], ["F", "4e", 0.2469, 0.1918, 0.7915]], "relaxed_in": "r²SCAN+rVV10", "starting_structure": "a measured one from the Crystallography Open Database", "before_relaxation": {"space_group": "P2_1/c", "cell": {"a": 3.505, "b": 4.718, "c": 5.561, "beta": 122.27}, "sites": [["Cr", "2a", 0, 0, 0], ["F", "4e", 0.253, 0.203, 0.797]]}}, "measured": ["Measured at an unlisted temperature: a = 3.505 Å, b = 4.718 Å, c = 5.561 Å and β = 122.27° (Wyckoff, Crystal Structures, volume 1, 1963; COD 9009095). The relaxed volume is 1.4% smaller. In the measured cell, the relaxed fractional coordinates put every atom within 0.06 Å of its measured place."], "notes_on_the_results": {"notes": ["Relaxed CrF₂: space group P2_1/c, 6 atoms in the primitive cell, 12.78 Å³ per atom, 3.90 g/cm³", "Neighbours: Cr has 6 F (2 at 1.97, 2 at 1.98 and 2 at 2.46 Å) [CrF₆ octahedron, uneven bonds, angles 74 to 106°]. F has 3 Cr (1 at 1.97, 1 at 1.98 and 1 at 2.46 Å, the nearest two 130° apart). The shortest Cr–Cr distance is 3.56 Å.", "The strongest bonds, judged by their lengths, form a three-dimensional network, which would be layers without the Cr–F bonds of 2.46 Å or more.", "Formation energy: −2.711 eV per atom, from antiferromagnetic bcc Cr (space group Im-3m) and F₂ molecules.", "Cohesive energy: 4.55 eV per atom, from free atoms. The elements' own are Cr 3.75, F 0.89.", "Magnetism: ferromagnetic, with a net moment of 4.00 μB per formula unit (μ₀M = 1.216 T). The moments within atomic spheres, whose radii are about 0.4 of each atom's shortest bond and so grow with it, are Cr 3.09, F 0.04 μB.", "This is the lowest state found from ten collinear starts. On the structure relaxed from parallel spins, rougher runs with fewer k-points give the states these energies in meV per Cr, by the share of Cr–Cr pairs that are opposed: parallel, 0; none at 3.56 Å, half at 3.59 Å and all at 4.63 Å, +1.4; none at 3.56 Å, half at 3.59 Å and none at 4.63 Å, +1.4; none at 3.56 Å, all at 3.59 Å and none at 4.63 Å, +2.4; all at 3.56 Å, all at 3.59 Å and none at 4.63 Å, +7.5. With each relaxed and with the full k-points, the best other state lies 1.1 meV per Cr higher. The list leaves out further states, from +10.7 up.", "Band gap (r²SCAN+rVV10): 1.39 eV, indirect, from the zone-boundary point k = (0, 0.5, 0.5) to a point near k = (0.24, 0, −0.09). Both edges belong to the majority spin. The least direct gap within one spin is 1.49 eV, at a point near k = (0.12, 0, 0). Here k is in the reciprocal axes of the conventional cell."]}, "run_times": {"this_calculation": ["r²SCAN+rVV10 single point, 16 runs (spin-polarised): from 4 s (6 atoms, 90 k-points, light settings) to 8 s (12 atoms, 48 k-points, light settings) on 4 vCPUs (AMD EPYC), summing to 90 s.", "r²SCAN+rVV10 relaxation, 6 runs (spin-polarised): from 5 s (6 atoms, 480 k-points, 2 steps) to 20 s (12 atoms, 252 k-points, 6 steps) on 16 vCPUs, summing to 68 s.", "r²SCAN+rVV10 single point with band energies, 3 runs (6 atoms, 504 k-points, spin-polarised): from 5 s (bands at 11 k-points) to 7 s (bands at 38 k-points) on 16 vCPUs, summing to 18 s.", "Together these used 29 vCPU-minutes."]}}